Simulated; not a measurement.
{"formula": "Rb2SrPuO4", "space_group": "P2/m", "property": "relaxed structure and formation energy", "method": {"name": "r²SCAN+U (U = 1 eV on Pu)", "program": "dft", "known_error": "On 18 oxides and halides of Np and Pu in our tests, each left out of the fit of its elements' energies, it missed measured formation enthalpies by 0.04 eV per atom on average, but, partly against estimated enthalpies, it put some halides 0.05 to 0.27 too low."}, "notes": ["A learned potential took the relaxation's first steps, and DFT finished it. No distortion of lower symmetry was looked for, except any that an order of spins or orbitals brings, so the crystal may be unstable against one.", "The values with spin–orbit coupling rest on a further run, with no atom moved and the spins started along c. All the others leave it out.", "The hull is built from a list of measured and predicted phases of these elements, in the same method. Most of those were relaxed by a learned potential and then loosely by DFT, which in a few left the potential's cell as it was.", "The energies of the metals with a U, and of O₂, F₂ and Cl₂, each have a shift that is fitted to measured formation enthalpies.", "The density takes Pu's mass number as 244.", "A label such as Rb1 counts that element's sites, in the structure's order.", "The formation energy is relative to bcc Rb, fcc Sr (ferromagnetic in r²SCAN, unlike the real metal; the moments lower that metal by about 8 meV per Sr atom), Pu's fitted energy and O₂'s fitted energy.", "Our list of phases has no other structure of this formula, so none was compared.", "The moments on plutonium are the spins alone, without the orbital moment, which opposes the spin and is usually as large or larger. The real moments on plutonium, and their order, may be quite different, or they may vanish.", "Plutonium has no stable isotope, so this crystal is radioactive.", "Its gap is called direct or indirect in the zone of the magnetic cell, which is twice as large as the crystal's primitive cell and folds its bands.", "The formation energy isn't corrected for spin–orbit coupling.", "In our tests on NpO₂ and PuO₂, the gap in r²SCAN+U was 0.9 to 1.4 eV too narrow (against the measured gaps in McCleskey et al., J. Appl. Phys. 113, 013515, 2013).", "With spin–orbit coupling a gap in r²SCAN+U is usually too narrow, so it needn't be nearer the real one than the gap without.", "r²SCAN+U can choose the wrong magnetic order, or give one to a crystal that really has none."], "caution": "Some of these results are doubtful; see the notes after them.", "structure": {"cell": {"a": 6.3, "b": 3.632, "c": 6.838, "beta": 108.2}, "sites": [["Rb", "1a", 0, 0, 0], ["Rb", "1e", 0.5, 0.5, 0], ["Sr", "1f", 0, 0.5, 0.5], ["Pu", "1g", 0.5, 0, 0.5], ["O", "2m", 0.2668, 0, 0.6781], ["O", "2n", 0.2946, 0.5, 0.318]], "relaxed_in": "r²SCAN+U (U = 1 eV on Pu)", "before_relaxation": {"source": "a calculated one from the Alexandria database", "space_group": "P2/m", "cell": {"a": 6.343, "b": 3.646, "c": 6.898, "beta": 108.27}, "sites": [["Rb", "1a", 0, 0, 0], ["Rb", "1e", 0.5, 0.5, 0], ["Sr", "1f", 0, 0.5, 0.5], ["Pu", "1g", 0.5, 0, 0.5], ["O", "2m", 0.2695, 0, 0.6762], ["O", "2n", 0.2951, 0.5, 0.3187]]}}, "values": {"formation_energy_eV_per_atom": -2.666, "energy_above_hull_meV_per_atom": 0, "band_gap_eV": 2.04, "gap_is_direct": false, "least_direct_gap_eV": 2.13, "density_g_per_cm3": 6.33, "volume_Å3_per_atom": 18.58, "magnetic_order": "antiferromagnetic", "kind_of_order_is_decided_in_this_method": true, "net_moment_μB_per_formula_unit": 0.0, "band_gap_with_spin_orbit_eV": 1.82, "dimensions_of_bonding": 3, "is_polar": false, "nearest_neighbours_Å": {"Pu–O": 2.18, "Sr–O": 2.52, "Rb–O": 2.86}, "neighbours": {"Rb1": "6 O (4 at 2.99 and 2 at 3.16 Å) [RbO₆ octahedron, angles 75 to 105°]", "Rb2": "6 O (2 at 2.86 and 4 at 2.88 Å)", "Sr": "6 O (4 at 2.52 and 2 at 2.54 Å) [SrO₆ octahedron, angles 76 to 104°]", "Pu": "6 O (2 at 2.18 and 4 at 2.35 Å) [PuO₆ octahedron, angles 79 to 101°]", "O1": "1 Pu at 2.18 Å, 2 Sr at 2.52 Å and 3 Rb (2 at 2.88 and 1 at 3.16 Å)", "O2": "2 Pu at 2.35 Å, 1 Sr at 2.54 Å and 3 Rb (1 at 2.86 and 2 at 2.99 Å)"}, "shortest_distances_of_other_pairs_Å": {"Rb–Rb": 3.63, "Sr–Sr": 3.63, "Pu–Pu": 3.63, "Sr–Pu": 3.64, "Rb–Sr": 3.86, "Rb–Pu": 3.86}, "lowest_mixture_of_other_formulas": [{"formula": "Rb2PuO3", "space_group": "C2/m", "share_of_atoms": 0.75, "formation_energy_eV_per_atom": -2.512, "structure_is_by_analogy": true}, {"formula": "SrO", "space_group": "Fm-3m", "share_of_atoms": 0.25, "formation_energy_eV_per_atom": -3.05, "structure_is_from": "the Materials Project"}], "energy_above_that_mixture_meV_per_atom": -19}, "notes_on_the_results": {"notes": ["Through its 6 O, Sr shares edges with 2 Sr and 4 Pu. Through its 6 O, Pu shares edges with 4 Sr and 2 Pu. That count leaves out Rb.", "The relaxed crystal is itself among the listed phases, one from Alexandria.", "Occupations of the f shells' natural orbitals, out of 1 for each spin, with U = 1 eV on Pu: Pu, majority 0.99 × 4, 0.21, 0.14 × 2 and minority 0.13, 0.10 × 2, 0.04 × 2, 0.03, 0.00. These 5f orbitals are found without spin–orbit coupling, which would mix them, so the real states are combinations of them.", "The electrons with a U may settle in several states, and this is the lowest that a search found in this cell."]}, "run_times": {"relaxation_and_ground_state": ["The learned potential PET-OMat, first guess at the structure, which DFT may not use (8 atoms): 8 s on 4 vCPUs (AMD EPYC).", "r²SCAN+U single point, 16 runs (spin-polarised): from 21 s (8 atoms, 80 k-points, light settings) to 38 s (8 atoms, 72 k-points) on 4 vCPUs (Intel Xeon), summing to 7.5 min.", "r²SCAN+U single point, 4 runs (spin-polarised): from 10 s (8 atoms, 270 k-points) to 64 s (16 atoms, 135 k-points) on 16 vCPUs, summing to 1.9 min.", "r²SCAN+U search for the lowest filling of the orbitals, 2 runs (spin-polarised, light settings): 28 s (16 atoms, 8 k-points) and 34 s (8 atoms, 16 k-points) on 4 vCPUs (Intel Xeon).", "r²SCAN+U relaxation, 2 runs (spin-polarised): 31 s (16 atoms, 135 k-points, 4 steps) and 58 s (8 atoms, 72 k-points, 6 steps) on 16 vCPUs.", "r²SCAN+U single point with band energies, 2 runs (16 atoms, 135 k-points, spin-polarised): 40 s (bands at 49 k-points) and 51 s (bands at 76 k-points) on 16 vCPUs (Intel Xeon).", "r²SCAN+U single point with band energies (16 atoms, 24 k-points, bands at 11 k-points, spin-polarised): 62 s on 4 vCPUs (Intel Xeon).", "r²SCAN+U+SOC single point with band energies, 2 runs (16 atoms, 24 k-points): 2.5 min (bands at 11 k-points) and 10 min (with a search for the band edges over many further k-points) on 16 vCPUs (Intel Xeon).", "Together these used 5.4 vCPU-hours."]}}